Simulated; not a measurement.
{"formula": "LaPS", "space_group": "Pnma", "property": "point defect", "of": {"defect": "As on S's site", "site": ["S", "4c", 0.0144, 0.25, 0.311]}, "method": {"name": "HSE06 supercell at one k-point, with the atoms held where r²SCAN left them after a search in PBEsol, and corrected for its size", "program": "VASP 6.6.1, with our DFT code for the band gap and the permittivities, and pydefect 0.10.1 for the correction", "known_error": "Only two deep acceptors' levels were checked, which were 0.06 and 0.13 eV deeper than measured; it binds localised holes less deeply than our study in r²SCAN, by up to 2 eV in the widest gaps."}, "notes": ["Only the nearest neighbours are listed, so longer bonds may be left out."], "caution": "Some of these results are doubtful; see the notes after them.", "values": {"host_band_gap_eV": 0.74, "stable_charges": [1, 0, -1], "transition_levels": [{"charges": "+1/0", "above_valence_band_eV": 0.23, "below_conduction_band_eV": 0.51}, {"charges": "0/-1", "above_valence_band_eV": 0.34, "below_conduction_band_eV": 0.4}]}, "structure": {"cell": {"a": 5.737, "b": 5.636, "c": 17.342}, "sites": [["La", "4c", 0.0163, 0.25, 0.1374], ["La", "4c", 0.483, 0.25, 0.8504], ["P", "8d", 0.1879, 0.0497, 0.503], ["S", "4c", 0.0144, 0.25, 0.311], ["S", "4c", 0.4876, 0.25, 0.6801]], "relaxed_in": "r²SCAN", "starting_structure": "a calculated one from the Materials Project"}, "ground_state": {"method": "r²SCAN", "program": "our DFT code", "energy_above_hull_meV_per_atom": 0, "magnetic_order": "none"}, "notes_on_the_results": {"notes": ["Charges from +1 to −1 were calculated, in a supercell of 96 atoms whose images lie 11.5 Å apart. There, at one mean-value k-point, away from Γ, VASP relaxed ten defect structures with PBEsol, and then, with r²SCAN, the best at each charge that the defect held. A relaxation stops, often at its first step in the second functional, once it is predicted to gain under 4 meV more in the first or 8 meV in the second, and that gain is counted. One that runs out of steps may have up to 50 meV left. The size correction (after Kumagai and Oba) uses a static permittivity of 16.2 to 17.2 by axis. Of two sites it is on the one that is lowest at a charge of −1, by 0.06 eV in PBEsol. Its other charges were started only there, and on another site its levels may differ.", "VASP then ran HSE06 on four of the defect's structures and on the perfect cell, with the atoms held. Those are the states that were stable in r²SCAN or might become so, and the hybrid hasn't tested any other charge. The valence-band top is the perfect cell's highest level, moved by r²SCAN's step from its k-point to the true top, and the gap of 0.7 eV is HSE06's by our DFT code.", "As the Fermi level rises through the gap, the defect's charge goes from +1 to 0, then −1. (+1/0) lies 0.23 eV above the valence-band top and 0.51 eV below the conduction-band bottom. (0/−1) lies 0.34 eV above the valence-band top and 0.40 eV below the conduction-band bottom.", "Counting from the valence-band top, the study from r²SCAN's energies, in the same gap, has (+1/0) at 0.22 eV; (0/−1) at 0.28 eV. That study's energy at a charge of 0 isn't plain r²SCAN's, whose self-interaction tends to spread a carrier. The trapped hole's energy is taken from its orbital, as calculated in the same structure without that carrier.", "At a charge of −1, it has 5 La at 2.90 to 2.99 Å, where S had 5 La at 2.90 to 3.02 Å. At a charge of 0, with one unpaired electron and 57% of the atoms' spin on one As, it has 5 La at 2.93 to 3.20 Å and 2 P at 3.56 Å, where S had 5 La at 2.90 to 3.02 Å and 2 P at 3.66 Å. At a charge of +1, it has 1 S at 2.34 Å and 4 La at 2.91 to 3.12 Å, where S had 5 La at 2.90 to 3.02 Å (of which 1 La is now 3.54 Å away), and lies 0.5 Å off the site, and one S atom has moved 0.7 Å towards the defect's site.", "Much of the conduction-band bottom lies on La, whose 4f levels r²SCAN misplaces, so the defect's levels are less sure than usual.", "The charge 0 is stable by only 0.06 eV, which is within this method's error, so it may not be stable at all.", "The remaining notes are on the crystal's structure and ground state.", "Learned potentials relaxed some other structures of this formula and put them higher, and DFT didn't calculate them, so one may still be lower.", "In r²SCAN, a gap as narrow as this crystal's is often half the real one, or less."]}, "run_times": {"this_property": ["Our DFT code, r²SCAN single point (24 atoms, 18 k-points): 19 s on 4 vCPUs (AMD EPYC).", "Our DFT code, HSE06 single point with band energies (24 atoms, 18 k-points, bands at 5 k-points): 3.4 min on 32 vCPUs (AMD EPYC).", "Our DFT code, r²SCAN single point with band energies (24 atoms, 36 k-points, bands at 4 k-points): 34 s on 4 vCPUs (AMD EPYC).", "Our DFT code, r²SCAN DFPT Γ-point phonons, permittivity and Born charges with their ground state (24 atoms, 50 k-points, further k-points of its own for the field's response): 3.5 min on 16 vCPUs (AMD EPYC).", "pydefect, finite-size charge corrections, 37 runs: 2 to 5 s each on 4 vCPUs, summing to 1.9 min.", "Its runs, timed or not, include those on the perfect crystal, and the semilocal search for the defect's structures."]}}